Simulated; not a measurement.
{"formula": "NiGa2S4", "space_group": "C2", "property": "relaxed structure and formation energy", "method": {"name": "r²SCAN", "program": "dft", "known_error": "On compounds other than oxides and halides in our tests, it missed measured formation enthalpies by 0.06 eV per atom and volumes by 1.6% on average. Its competing phases and elements may have used any of our builds. Put on one zero, their energies agreed within 0.13 meV per atom in nine of ten, but about one magnetic run in fifty ended in another state."}, "notes": ["A learned potential took the relaxation's first steps, and DFT finished it. No distortion of lower symmetry was looked for, except any that an order of spins or orbitals brings, so the crystal may be unstable against one.", "The hull is built from a list of measured and predicted phases of these elements, in the same method. Most of those were relaxed by a learned potential and then loosely by DFT, which in a few left the potential's cell as it was.", "In our tests the cohesive energies of 22 transition metals missed by 0.4 eV per atom on average, and a compound carries its elements' errors in proportion.", "A label such as Ga1 counts that element's sites, in the structure's order.", "Its gap is called direct or indirect in the zone of the magnetic cell, which is 4 times as large as the crystal's primitive cell and folds its bands.", "r²SCAN can choose the wrong magnetic order, or give one to a crystal that really has none."], "caution": "Some of these results are doubtful; see the notes after them.", "structure": {"cell": {"a": 7.364, "b": 10.14, "c": 5.288, "beta": 133.08}, "sites": [["Ni", "2a", 0, 0, 0], ["Ga", "2a", 0, 0.4832, 0], ["Ga", "2b", 0, 0.7386, 0.5], ["S", "4c", 0.244, 0.8572, 0.0029], ["S", "4c", 0.2492, 0.6098, 0.489]], "relaxed_in": "r²SCAN", "before_relaxation": {"source": "a calculated one from the Alexandria database", "space_group": "I-4", "cell": {"a": 5.31, "c": 10.336}, "sites": [["Ni", "2a", 0, 0, 0], ["Ga", "2b", 0, 0, 0.5], ["Ga", "2c", 0, 0.5, 0.25], ["S", "8g", 0.2393, 0.2512, 0.8742]]}}, "values": {"formation_energy_eV_per_atom": -0.693, "energy_above_hull_meV_per_atom": 52, "cohesive_energy_eV_per_atom": 3.86, "band_gap_eV": 0.72, "gap_is_direct": false, "least_direct_gap_eV": 0.77, "density_g_per_cm3": 3.76, "volume_Å3_per_atom": 20.6, "magnetic_order": "antiferromagnetic", "kind_of_order_is_decided_in_this_method": true, "net_moment_μB_per_formula_unit": 0.0, "dimensions_of_bonding": 3, "is_polar": true, "nearest_neighbours_Å": {"Ni–S": 2.27, "Ga–S": 2.28}, "neighbours": {"Ni": "4 S (2 at 2.27 and 2 at 2.30 Å) [NiS₄ tetrahedron, angles 102 to 121°]", "Ga1": "4 S (2 at 2.28 and 2 at 2.29 Å) [GaS₄ tetrahedron]", "Ga2": "4 S (2 at 2.28 and 2 at 2.29 Å) [GaS₄ tetrahedron, angles 106 to 116°]", "S1": "2 Ga at 2.28 and 2.29 Å and 1 Ni at 2.30 Å", "S2": "1 Ni at 2.27 Å and 2 Ga at 2.28 and 2.29 Å"}, "shortest_distances_of_other_pairs_Å": {"Ni–Ga": 3.62, "Ga–Ga": 3.66}, "lowest_mixture_of_other_formulas": [{"formula": "Ga2S3", "space_group": "Cc", "share_of_atoms": 0.714, "formation_energy_eV_per_atom": -0.813, "structure_is_from": "the Materials Project"}, {"formula": "NiS", "space_group": "P6_3/mmc", "share_of_atoms": 0.286, "formation_energy_eV_per_atom": -0.486}], "energy_above_that_mixture_meV_per_atom": 27}, "measured": ["Measured on Ga2NiS4 (P-3m1): band gap 1.6 eV (0 K, indirect absorption edge against temperature).", "Measured on NiGa2S4 (trigonal layered, P-3m1): optical gap 1.5 eV (single crystal, reflectance with Kramers-Kronig analysis).", "Measured on Ga2NiS4 (P-3m1): smallest direct gap 1.71 eV (0 K, direct absorption edge against temperature)."], "notes_on_the_results": {"notes": ["The crystal's relaxation began in space group I-4 with 7 atoms in the primitive cell, and didn't keep that symmetry.", "Through its 4 S, Ni shares corners with 8 Ga. Through its 4 S, each Ga shares corners with 4 Ni and 4 Ga (Ga–S–Ga 106 to 108°).", "The formation energy is relative to ferromagnetic fcc Ni, α-Ga and orthorhombic S₈.", "The crystal lies 52 meV per atom above another structure of this formula, one from the Materials Project in space group P-3m1. That structure has a formation energy of −0.744 eV per atom and 20.1 Å³ per atom, and is listed with 7 atoms in its primitive cell. On its own mesh of k-points, that structure's gap is 1.2 eV in r²SCAN (a full calculation may find another magnetic order, and a gap that differs by about 1 eV). The Materials Project or the COD lists a sample in that space group.", "Without a U, the gap in r²SCAN of a compound with moments on an open d shell can be several times too narrow."]}, "run_times": {"relaxation_and_ground_state": ["The learned potential PET-OMat, first guess at the structure, which DFT may not use (7 atoms): 7 s on 4 vCPUs (AMD EPYC).", "r²SCAN single point, 6 runs (7 atoms, spin-polarised): from 18 s (75 k-points, light settings) to 89 s (8×8×8 k-mesh, light settings) on 4 vCPUs (Intel Xeon), summing to 5.0 min.", "r²SCAN single point, 2 runs (spin-polarised): 12 s (14 atoms, 128 k-points, light settings) and 15 s (7 atoms, 600 k-points) on 16 vCPUs (AMD EPYC).", "r²SCAN relaxation (7 atoms, 245 k-points, spin-polarised, 5 steps): 31 s on 16 vCPUs (AMD EPYC).", "r²SCAN single point, 4 runs (7 atoms): from 14 s (245 k-points, light settings) to 48 s (245 k-points, spin-polarised) on 4 vCPUs (Intel Xeon), summing to 1.7 min.", "r²SCAN single point, 10 runs (spin-polarised): from 11 s (14 atoms, 128 k-points, light settings) to 4.7 min (28 atoms, 108 k-points, light settings) on 16 vCPUs, summing to 12 min.", "r²SCAN relaxation, 6 runs (spin-polarised): from 18 s (14 atoms, 60 k-points, 6 steps) to 83 s (28 atoms, 128 k-points, 5 steps) on 16 vCPUs, summing to 4.9 min.", "r²SCAN single point with band energies, 2 runs (28 atoms, 128 k-points, spin-polarised): 57 s (bands at 31 k-points) and 89 s (bands at 81 k-points) on 16 vCPUs (AMD EPYC).", "Together these used 5.8 vCPU-hours."]}}